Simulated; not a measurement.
{"formula": "TlLuS2", "space_group": "P6_3/mmc", "property": "refractive index and optical absorption", "method": {"name": "r²SCAN+rVV10 by independent particles, moved to HSE06's gap, without excitons, local fields, phonons or spin–orbit coupling", "program": "dft", "known_error": "In our tests on 54 crystals with direct gaps over 1.2 eV, it missed the refractive index measured below the gap by 3% on average, while Abbe numbers were about a quarter too high, and absorption near the edge was often only half the measured."}, "notes": ["If p, d or f levels of Tl form a band edge, spin–orbit coupling mixes them, which can brighten a weak or forbidden transition, though not one that parity forbids.", "The onsets share the error of HSE06's gap. In our tests on 56 compounds of Tl, Pb or Bi, HSE06 without spin–orbit coupling missed the measured gap by 0.5 eV on average, and was usually too wide.", "The remaining notes are on the crystal's structure and ground state.", "The gap in r²SCAN+rVV10 is typically 20 to 30% too narrow, by our tests.", "With spin–orbit coupling a gap in r²SCAN+rVV10 is usually too narrow, so it needn't be nearer the real one than the gap without."], "caution": "Some of these results are doubtful; see the notes after them.", "values": {"refractive_index_at_long_wavelengths": 2.63, "electronic_permittivity": 6.91, "refractive_index_at_589_nm": 2.81, "refractive_index_at_589_nm_by_polarisation": {"across c": 2.78, "along c": 2.88}, "birefringence_at_long_wavelengths": 0.091, "birefringence_at_589_nm": 0.106, "abbe_number": null, "onset_of_direct_absorption_at_1_per_μm_eV": 3.19, "onset_above_band_gap_eV": 1.47, "onset_of_direct_absorption_at_10_per_μm_eV": 3.66, "direct_absorption_at_589_nm_per_μm": 0, "efficiency_of_an_ideal_solar_cell_0.5_μm_thick_by_direct_absorption_percent": 1.4}, "structure": {"cell": {"a": 3.889, "c": 14.977}, "sites": [["Tl", "2c", "1/3", "2/3", 0.25], ["Lu", "2a", 0, 0, 0], ["S", "4f", "1/3", "2/3", 0.5981]], "relaxed_in": "r²SCAN+rVV10", "starting_structure": "a calculated one from the Alexandria database"}, "ground_state": {"method": "r²SCAN+rVV10", "program": "dft", "energy_above_hull_meV_per_atom": 0, "magnetic_order": "none"}, "notes_on_the_results": {"notes": ["Every transition is moved up by 0.40 eV, which makes the least direct gap 3.03 eV, as in HSE06. The band gap in HSE06 is 1.72 eV, and without phonons nothing is absorbed between the two.", "The transition across r²SCAN+rVV10's least direct gap, at M, is forbidden or nearly so: its Kane energy 2|p|²/m is under 0.01 eV. The first transition at that point whose mean Kane energy is 1 eV or more lies 0.42 eV higher.", "The polarisations' onsets lie close together: their spread, from where one reaches 1 per μm to where all do, is 0.08 eV.", "Up to 10 eV, the mean ε₂, smoothed by 0.1 eV, has peaks of 19 at 4.7 eV and 4.0 at 9.6 eV.", "The mean index rises by 0.1560 from 656 to 486 nm, for an Abbe number of 11.6, which doesn't count, since with phonons the crystal would absorb some of that light across its indirect gap.", "Sunlight (AM1.5G) offers 21.9 mA/cm² above the band gap of 1.72 eV, of which a film 500 nm thick on a mirror, with no reflection at its front, absorbs 1.2 by direct transitions. With only the radiative loss of a perfect absorber with that gap, a film's efficiency would be 1.4%. With so indirect a gap a real film also absorbs with a phonon's help, as silicon does, and could be far more efficient.", "Spin–orbit coupling, which is left out, narrows the least direct gap by 0.15 eV, and may move the onsets by as much."]}, "run_times": {"this_property": ["HSE06 single point with band energies (8 atoms, 98 k-points, bands at 4 k-points): 25 s on 16 vCPUs (Intel Xeon).", "r²SCAN+rVV10 single point with independent-particle optics (8 atoms, 98 k-points, 97 bands, k·p interpolation between the k-points): 47 s on 4 vCPUs (Intel Xeon).", "r²SCAN+rVV10 single point with independent-particle optics (8 atoms, 98 k-points, 1 k-point for the optics, 27 empty bands): 21 s on 4 vCPUs (Intel Xeon).", "Together these used 11 vCPU-minutes."]}}